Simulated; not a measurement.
{"material": "amorphous SiO₂/largely crystalline HfO₂ with an oxide layer of 75% Sc and 25% Ag", "family": "dipole layers between amorphous silica and largely crystalline hafnia", "design": {"dopant": "Sc", "codopant": "Ag", "share": 25}, "added_cations_1e14_per_cm2": {"Ag": 1.81, "Sc": 5.44}, "method": "Learned potentials made this structure. NEP89 quenched the two films, and PET-MAD relaxed them, and then, with every mass set to 25 u, melted the middle of the stack at 5000 K, held it at 3200 K for 4.5 ps, cooled it to 1400 K in 9 ps and then to 100 K, and relaxed it. r²SCAN at 500 eV (PAW, Γ point, dipole correction) then relaxed it for up to 12 steps, towards 0.12 eV/Å. Atoms tagged 0 stayed where the potentials put them, and those tagged 2 moved as one body. The undoped stacks' and crystalline oxides' values were calculated beforehand in the DFT code, with the same PAW files. A threshold shift is the vacuum step of a blank, which is the same stack with a layer of HfO₂, less this stack's.", "check_against_measurements": "This method missed its check: for six elements, differences between mean shifts were 0.32 V off, where 0.25 was allowed and predicting no change gives 0.44. That supports a large change's direction, and not its size. The other quantities are unchecked. No measured shift was compared for Ag. Measured with Sc alone, in other stacks: −0.05 V for a whole film of its oxide, with fixed charge taken out (Adachi et al., ECS Transactions 11(4), 157, 2007).", "limits": "There is no silicon channel, gate metal or fixed charge, and the layer was put at the interface by hand. The potentials have no explicit long-range electrostatics. PET-MAD's energies favour large dipoles more than r²SCAN's do, so it probably exaggerates differences between layers. The slab's free faces can set its gap. The melt's height is fixed by an assumed volume for each oxide, which the added thickness mostly repeats.", "note": "This is one small glass. Its step scatters from glass to glass by 0.6 to 1.2 V, depending on the layer, so only the mean of many is a prediction. A state's shares are as the DFT code divides it among the atoms, and another division would give other shares.", "zero_of_the_shifts": "The blank only adds HfO₂ to HfO₂, which should shift nothing, yet its vacuum step lies 0.26 ± 0.05 V from that of the stack with no layer, for an unknown cause. So the zero of these shifts is unsure by about that much, and those from the blank were mostly more negative than the measured ones.", "threshold_shift_of_all_cells_V": {"mean": -0.388, "standard_error": 0.074, "cells": 125, "mean_from_the_stack_with_no_layer": -0.122}, "r2SCAN": {"vacuum_step_hafnia_less_silica_eV": -1.369, "slab_gap_eV": 3.347, "highest_filled_state_shares": {"O": 0.34, "Si": 0.01, "Hf": 0.01, "Sc": 0.02, "Ag": 0.62}, "lowest_empty_state_shares": {"O": 0.33, "Si": 0.03, "Hf": 0.01, "Sc": 0.51, "Ag": 0.12}, "threshold_shift_V": -0.202, "largest_force_left_eV_per_angstrom": 0.097, "dopants": {"Ag": {"effective_coordination_number": 2.67, "oxygen_bond_angstrom": 2.253, "share_of_its_oxygens_on_Si": 0.83, "share_of_its_oxygens_on_Hf": 0.17}, "Sc": {"effective_coordination_number": 4.21, "oxygen_bond_angstrom": 2.031, "share_of_its_oxygens_on_Si": 0.76, "share_of_its_oxygens_on_Hf": 0.24}}, "Si_O_Si_bridges": 39, "oxygens_on_one_Si": 18, "O_O_bonds": 0}, "structure_from_the_learned_potentials": {"cell_angstrom": [10.5, 10.5, 29.0], "elements": "O Si Si O O Si Si O O Si O O O O O O Si Si O O O O O Si O O O O O Si O O Si Si Si O O O O O Si O Si O O Si O Si O O O O O O Si Si Si O Si O Si O O O O O Si Si Si O O O O O O O Hf O O Hf Hf O Hf O Hf O O Hf O O O Hf O O Hf O Hf O O Hf O O O O Hf O O O Hf Hf O O O Hf O Hf O Hf O O O Hf O Hf O Hf O O O Hf O O Hf O O Hf O Hf O O O Hf O O Sc O O O Sc Ag O Sc O O O Sc Sc O Ag Sc O O", "tags": "011101101001001000001100111100000101100011010011010001100011010011011000122121121211212112122221111211222212211222212111211221121211122122112122111111111111111111", "positions_angstrom": [[3.617, 1.126, 7.613], [8.975, 1.342, 14.503], [10.476, 0.791, 11.881], [7.663, 0.332, 10.377], [2.63, 7.328, 5.786], [6.788, 4.636, 11.204], [2.867, 1.216, 11.692], [6.095, 4.151, 6.023], [8.632, 7.632, 10.993], [1.507, 3.139, 6.409], [9.418, 0.23, 6.24], [1.895, 8.229, 10.194], [2.141, 4.634, 6.17], [0.182, 6.115, 6.232], [6.189, 3.249, 10.454], [10.441, 2.784, 6.077], [6.279, 2.517, 6.214], [1.749, 6.162, 6.562], [7.219, 9.412, 7.092], [8.988, 1.961, 8.163], [2.801, 10.096, 11.714], [9.212, 0.643, 12.949], [2.459, 2.173, 5.512], [8.832, 9.543, 7.193], [2.48, 3.18, 16.071], [6.749, 8.613, 13.08], [1.704, 7.743, 12.788], [2.6, 0.76, 14.414], [9.32, 8.074, 6.796], [2.61, 7.685, 8.882], [4.846, 8.746, 6.553], [6.202, 2.205, 7.812], [6.778, 5.261, 7.014], [5.137, 8.169, 13.039], [9.443, 6.507, 7.168], [9.987, 1.401, 10.474], [5.061, 3.991, 14.996], [1.699, 2.822, 8.004], [9.465, 6.393, 8.8], [7.808, 2.2, 5.762], [1.715, 8.867, 11.667], [5.88, 5.956, 10.785], [3.26, 8.761, 6.33], [0.137, 5.844, 11.139], [5.09, 1.649, 5.497], [9.194, 1.832, 6.538], [2.905, 1.566, 10.08], [3.961, 0.014, 14.851], [9.324, 9.931, 8.691], [8.272, 4.984, 10.698], [3.969, 6.852, 9.196], [2.619, 8.9, 7.807], [6.53, 4.688, 8.514], [0.25, 9.689, 11.693], [5.743, 4.993, 16.111], [3.077, 2.262, 8.64], [6.088, 8.315, 7.459], [6.265, 6.781, 6.969], [9.275, 6.242, 10.406], [1.324, 1.658, 12.24], [3.602, 1.123, 5.982], [4.103, 1.95, 12.372], [8.343, 5.433, 6.669], [1.749, 6.509, 8.17], [5.241, 1.003, 14.812], [6.82, 4.236, 12.764], [5.746, 3.326, 8.89], [8.898, 0.844, 9.402], [5.222, 7.276, 10.147], [5.972, 8.356, 9.092], [3.092, 10.142, 5.479], [4.138, 3.494, 8.74], [1.518, 9.806, 19.848], [0.364, 8.051, 21.497], [0.413, 9.802, 23.452], [6.962, 9.875, 19.871], [1.779, 9.8, 21.977], [4.306, 9.298, 13.811], [6.254, 4.282, 17.512], [7.028, 2.793, 21.996], [0.307, 7.906, 19.189], [5.616, 1.048, 21.507], [7.971, 2.99, 17.848], [8.968, 4.094, 16.453], [9.619, 4.544, 23.088], [3.876, 1.462, 18.55], [8.472, 9.798, 23.517], [10.496, 4.81, 19.546], [4.853, 8.265, 11.382], [8.139, 4.543, 21.709], [10.284, 2.258, 14.651], [7.028, 6.294, 21.995], [3.214, 9.798, 23.512], [8.473, 6.298, 23.517], [1.778, 2.799, 21.974], [7.016, 5.678, 15.401], [5.618, 0.926, 19.362], [9.652, 9.563, 18.771], [6.964, 8.552, 17.558], [7.031, 9.795, 21.991], [1.094, 4.617, 17.818], [4.478, 5.946, 16.464], [5.658, 2.794, 23.468], [5.612, 4.543, 21.509], [1.778, 6.3, 21.977], [2.894, 8.05, 21.693], [1.675, 6.256, 19.778], [8.142, 8.045, 21.704], [9.618, 8.046, 23.087], [2.83, 6.158, 17.878], [4.539, 9.56, 19.203], [5.613, 8.039, 21.508], [8.472, 2.793, 23.521], [9.62, 1.047, 23.086], [5.658, 6.292, 23.468], [2.438, 2.804, 17.964], [0.362, 4.549, 21.496], [5.467, 4.779, 19.406], [10.192, 7.059, 17.346], [9.894, 5.567, 14.287], [0.415, 2.799, 23.453], [2.923, 9.943, 18.081], [6.41, 2.856, 19.74], [4.361, 4.547, 23.089], [5.657, 9.796, 23.458], [0.063, 5.556, 16.251], [1.982, 6.112, 15.875], [2.896, 1.048, 21.691], [7.695, 2.364, 14.403], [4.361, 8.046, 23.089], [9.261, 1.432, 18.068], [4.512, 6.675, 18.955], [0.223, 0.864, 19.344], [2.892, 4.552, 21.693], [0.414, 6.298, 23.454], [8.184, 10.181, 17.471], [0.367, 1.053, 21.495], [4.362, 1.046, 23.088], [1.229, 2.734, 19.751], [6.791, 6.257, 19.882], [8.145, 1.046, 21.701], [5.986, 8.075, 19.276], [3.215, 2.799, 23.504], [3.215, 6.301, 23.509], [8.226, 4.423, 14.437], [9.569, 6.48, 19.79], [1.476, 0.92, 17.783], [3.629, 4.303, 18.698], [3.495, 5.48, 14.617], [5.394, 0.198, 10.296], [3.763, 9.872, 16.333], [0.873, 5.927, 12.898], [8.703, 0.141, 15.572], [4.686, 6.737, 13.6], [2.141, 4.48, 13.5], [5.627, 2.51, 13.716], [1.745, 2.527, 14.39], [8.91, 3.699, 19.326], [6.825, 8.036, 15.388], [8.146, 9.266, 11.804], [6.783, 1.141, 17.713], [2.122, 8.076, 17.99]]}, "structure_after_r2SCAN": {"cell_angstrom": [10.5, 10.5, 29.0], "elements": "O Si Si O O Si Si O O Si O O O O O O Si Si O O O O O Si O O O O O Si O O Si Si Si O O O O O Si O Si O O Si O Si O O O O O O Si Si Si O Si O Si O O O O O Si Si Si O O O O O O O Hf O O Hf Hf O Hf O Hf O O Hf O O O Hf O O Hf O Hf O O Hf O O O O Hf O O O Hf Hf O O O Hf O Hf O Hf O O O Hf O Hf O Hf O O O Hf O O Hf O O Hf O Hf O O O Hf O O Sc O O O Sc Ag O Sc O O O Sc Sc O Ag Sc O O", "tags": "011101101001001000001100111100000101100011010011010001100011010011011000122121121211212112122221111211222212211222212111211221121211122122112122111111111111111111", "positions_angstrom": [[3.617, 1.126, 7.613], [9.215, 1.657, 14.498], [10.594, 0.938, 11.873], [7.862, 0.341, 10.477], [2.63, 7.328, 5.786], [6.854, 4.708, 11.147], [2.978, 1.264, 11.649], [6.095, 4.151, 6.023], [8.842, 7.563, 11.063], [1.507, 3.139, 6.409], [9.418, 0.23, 6.24], [1.879, 8.291, 10.168], [2.141, 4.634, 6.17], [0.182, 6.115, 6.232], [6.233, 3.302, 10.449], [10.441, 2.784, 6.077], [6.279, 2.517, 6.214], [1.749, 6.162, 6.562], [7.219, 9.412, 7.092], [8.988, 1.961, 8.163], [2.854, 10.155, 11.733], [9.37, 0.97, 12.956], [2.459, 2.173, 5.512], [8.832, 9.543, 7.193], [2.841, 3.737, 15.841], [6.828, 8.628, 12.962], [1.773, 7.84, 12.742], [3.041, 1.073, 14.436], [9.32, 8.074, 6.796], [2.61, 7.685, 8.882], [4.846, 8.746, 6.553], [6.202, 2.205, 7.812], [6.778, 5.261, 7.014], [5.205, 8.182, 12.98], [9.443, 6.507, 7.168], [10.162, 1.456, 10.407], [5.431, 4.238, 15.054], [1.699, 2.822, 8.004], [9.465, 6.393, 8.8], [7.808, 2.2, 5.762], [1.755, 8.965, 11.631], [5.966, 6.021, 10.735], [3.26, 8.761, 6.33], [0.297, 5.728, 11.006], [5.09, 1.649, 5.497], [9.194, 1.832, 6.538], [2.847, 1.611, 10.072], [4.354, 0.178, 14.738], [9.324, 9.931, 8.691], [8.364, 4.959, 10.67], [3.969, 6.852, 9.196], [2.619, 8.9, 7.807], [6.53, 4.688, 8.514], [0.286, 9.803, 11.734], [6.034, 5.47, 15.959], [3.077, 2.262, 8.64], [6.088, 8.315, 7.459], [6.265, 6.781, 6.969], [9.402, 6.183, 10.388], [1.473, 1.738, 12.28], [3.602, 1.123, 5.982], [4.3, 1.967, 12.238], [8.343, 5.433, 6.669], [1.749, 6.509, 8.17], [5.728, 1.007, 14.489], [6.916, 4.354, 12.714], [5.746, 3.326, 8.89], [9.016, 0.866, 9.408], [5.222, 7.322, 10.134], [5.972, 8.356, 9.092], [3.092, 10.142, 5.479], [4.138, 3.494, 8.74], [1.863, 10.443, 19.649], [0.708, 8.687, 21.291], [0.757, 10.438, 23.246], [7.3, 10.511, 19.622], [2.123, 10.437, 21.771], [4.443, 9.336, 13.814], [6.625, 4.913, 17.399], [7.372, 3.43, 21.789], [0.621, 8.491, 18.992], [5.96, 1.685, 21.301], [8.275, 3.539, 17.762], [9.245, 4.637, 16.346], [9.963, 5.181, 22.881], [4.201, 2.067, 18.306], [8.816, 10.434, 23.311], [10.808, 5.393, 19.353], [4.815, 8.267, 11.373], [8.483, 5.18, 21.502], [10.557, 2.512, 14.683], [7.372, 6.931, 21.789], [3.558, 10.435, 23.305], [8.817, 6.934, 23.311], [2.122, 3.436, 21.768], [7.253, 6.145, 15.161], [5.906, 1.556, 19.18], [9.979, 10.153, 18.686], [7.23, 9.063, 17.405], [7.375, 10.432, 21.785], [1.374, 5.155, 17.608], [4.72, 6.35, 16.292], [6.002, 3.43, 23.262], [5.956, 5.18, 21.303], [2.122, 6.937, 21.771], [3.238, 8.687, 21.487], [1.994, 6.848, 19.563], [8.486, 8.682, 21.498], [9.962, 8.683, 22.881], [3.109, 6.752, 17.66], [4.816, 10.205, 19.118], [5.957, 8.676, 21.302], [8.816, 3.43, 23.314], [9.964, 1.683, 22.88], [6.002, 6.928, 23.262], [2.77, 3.406, 17.772], [0.706, 5.185, 21.289], [5.765, 5.415, 19.216], [10.5, 7.625, 17.159], [10.123, 5.887, 14.114], [0.759, 3.436, 23.246], [3.243, 10.538, 17.921], [6.748, 3.479, 19.556], [4.705, 5.184, 22.883], [6.001, 10.432, 23.252], [0.302, 6.096, 16.071], [2.224, 6.564, 15.676], [3.24, 1.684, 21.485], [7.973, 2.732, 14.463], [4.705, 8.683, 22.883], [9.558, 1.97, 17.878], [4.805, 7.291, 18.713], [0.553, 1.488, 19.139], [3.236, 5.189, 21.487], [0.758, 6.934, 23.247], [8.427, 10.702, 17.474], [0.711, 1.69, 21.289], [4.706, 1.683, 22.882], [1.61, 3.335, 19.561], [7.085, 6.893, 19.689], [8.489, 1.682, 21.494], [6.233, 8.678, 19.103], [3.559, 3.435, 23.298], [3.559, 6.937, 23.302], [8.444, 4.798, 14.339], [9.888, 7.062, 19.607], [1.799, 1.526, 17.564], [3.928, 4.9, 18.529], [3.623, 5.524, 14.615], [5.954, 0.91, 11.272], [4.266, 10.224, 16.292], [1.1, 5.985, 12.716], [8.934, 0.45, 15.543], [4.786, 6.741, 13.517], [2.348, 4.563, 13.357], [5.933, 2.767, 13.772], [1.986, 2.736, 14.332], [9.314, 4.15, 19.236], [7.074, 8.613, 15.25], [8.318, 9.219, 11.774], [7.067, 1.746, 17.545], [2.418, 8.674, 17.787]]}, "run_times": ["melt and quench of 2 cells with the learned potential PET-MAD, 64 runs (162 atoms): 1,986 to 4,595 s each on 4 vCPUs (AMD EPYC, Intel Xeon).", "r²SCAN relaxation, 125 runs (162 atoms): 136 to 668 s each on 16 vCPUs (AMD EPYC, Intel Xeon).", "HSE06 single point, 4 runs (162 atoms): 524 to 683 s each on 16 vCPUs (AMD EPYC)."]}